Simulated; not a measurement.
{"formula": "Sr2FeAl3O8", "space_group": "P2_1", "property": "electronic permittivity and Born charges", "method": {"name": "HSE06 perturbation theory, with the ions held, on the structure from r²SCAN+U (U = 2.5 eV on Fe), in its magnetic order", "program": "dft", "known_error": "In our tests of HSE06 on 15 magnetic insulators, beside four in which it gave no value or didn't finish, the electronic permittivity was typically 6% from the measured one, and no crystal's mean error was much over 10%, except in two compounds of Eu, whose values were 20 and 51% too high."}, "notes": ["The indices and the reflectance, at normal incidence, hold well below the gap and above the vibrations, and the polarisability is by Clausius and Mossotti's relation. A single permittivity is a mean over directions, and the single index and the reflectance follow from the mean electronic permittivity. The principal indices are listed lowest first, and the birefringence is their spread.", "Tensors have x along a and y in the plane of a and b, and a Born tensor is that of the atom at its site's listed position, with a row for each direction of the field. An element's sites are numbered in the structure's order.", "The structure's stability wasn't tested in HSE06.", "The remaining notes are on the crystal's structure and ground state.", "In our tests on oxides, the gap in r²SCAN with a U missed measured ones by 0.5 eV on average, and was about as often too wide as too narrow.", "r²SCAN+U can choose the wrong magnetic order, or give one to a crystal that really has none."], "caution": "The crystal's structure or ground state is in some doubt; see the notes after the results.", "values": {"electronic_permittivity": 2.89, "refractive_index": 1.7, "principal_refractive_indices": [1.691, 1.698, 1.714], "birefringence": 0.023, "reflectance_below_the_gap": 0.067, "electronic_polarisability_Å3_per_formula_unit": 18.2, "electronic_permittivity_tensor": [[2.93, 0, 0.02], [0, 2.88, 0], [0.02, 0, 2.86]], "born_charges_e": [{"site": "Sr1", "mean": 2.41, "tensor": [[2.46, -0.12, 0.01], [-0.05, 2.37, -0.11], [0.07, -0.03, 2.4]]}, {"site": "Sr2", "mean": 2.54, "tensor": [[2.51, -0.17, 0.12], [0.02, 2.42, 0.16], [0.17, 0.08, 2.69]]}, {"site": "Fe", "mean": 2.59, "tensor": [[2.89, 0.06, 0.02], [-0.03, 2.56, 0.1], [0.05, 0.15, 2.34]]}, {"site": "Al1", "mean": 2.63, "tensor": [[2.77, 0.34, 0.09], [-0.25, 2.58, -0.27], [-0.05, -0.02, 2.54]]}, {"site": "Al2", "mean": 2.58, "tensor": [[2.54, -0.12, -0.08], [0.08, 2.68, -0.03], [-0.01, -0.11, 2.53]]}, {"site": "Al3", "mean": 2.64, "tensor": [[2.49, -0.04, 0.08], [-0.04, 2.63, 0.15], [-0.13, -0.15, 2.8]]}, {"site": "O1", "mean": -1.9, "tensor": [[-2.08, 0.21, 0.13], [0.23, -1.9, -0.33], [0.19, -0.37, -1.73]]}, {"site": "O2", "mean": -1.95, "tensor": [[-1.87, 0.3, -0.21], [0.24, -2.36, 0.39], [-0.23, 0.49, -1.62]]}, {"site": "O3", "mean": -1.93, "tensor": [[-1.99, -0.43, -0.41], [-0.56, -2.14, -0.03], [-0.35, -0.01, -1.67]]}, {"site": "O4", "mean": -1.96, "tensor": [[-1.56, -0.15, 0.07], [-0.14, -1.79, 0.2], [0.07, 0.04, -2.54]]}, {"site": "O5", "mean": -1.94, "tensor": [[-1.75, 0.1, -0.26], [0.25, -2.23, -0.29], [-0.23, -0.35, -1.83]]}, {"site": "O6", "mean": -1.89, "tensor": [[-1.66, -0.18, 0.06], [-0.16, -1.31, -0.11], [0.1, -0.11, -2.69]]}, {"site": "O7", "mean": -1.94, "tensor": [[-2.61, -0.32, 0.56], [-0.24, -1.62, 0.21], [0.56, 0.19, -1.6]]}, {"site": "O8", "mean": -1.88, "tensor": [[-2.14, 0.18, -0.19], [0.18, -1.89, 0.14], [-0.21, 0.23, -1.61]]}]}, "structure": {"cell": {"a": 5.251, "b": 8.865, "c": 8.473, "beta": 93.91}, "sites": [["Sr", "2a", 0.194, 0, 0.0315], ["Sr", "2a", 0.2528, 0.0095, 0.4869], ["Fe", "2a", 0.2941, 0.3362, 0.8093], ["Al", "2a", 0.1934, 0.6746, 0.3257], ["Al", "2a", 0.2166, 0.6808, 0.7104], ["Al", "2a", 0.2759, 0.3485, 0.205], ["O", "2a", 0.0503, 0.8009, 0.8318], ["O", "2a", 0.0933, 0.4981, 0.7323], ["O", "2a", 0.0995, 0.1588, 0.7888], ["O", "2a", 0.1118, 0.7296, 0.5155], ["O", "2a", 0.3414, 0.4977, 0.3378], ["O", "2a", 0.365, 0.4044, 0.0172], ["O", "2a", 0.3834, 0.8247, 0.268], ["O", "2a", 0.4471, 0.1833, 0.2643]], "relaxed_in": "r²SCAN+U (U = 2.5 eV on Fe)", "starting_structure": "a calculated one from the Materials Project"}, "ground_state": {"method": "r²SCAN+U", "program": "dft", "energy_above_hull_meV_per_atom": 22, "magnetic_order": "antiferromagnetic", "kind_of_order_is_decided_in_this_method": false}, "notes_on_the_results": {"notes": ["The remaining notes are on the crystal's structure and ground state.", "The magnetic order is undecided, since the lowest states are too close to rank with confidence.", "The gap depends on the order: in r²SCAN+U and on the same k-points, another state, with a net moment of 5.0 μB per formula unit, has a gap that is 0.11 eV narrower."]}, "run_times": {"this_property": ["HSE06 single point (28 atoms, 12 k-points, spin-polarised): 78 s on 16 vCPUs (AMD EPYC).", "HSE06 DFPT permittivity and Born charges with their ground state (28 atoms, 12 k-points, further k-points of its own for the field's response, spin-polarised): 12 min on 32 vCPUs (Intel Xeon).", "Together these used 6.7 vCPU-hours."]}}